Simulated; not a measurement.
{"formula": "C16H17IN2O3", "space_group": "P-1", "property": "effective masses", "method": {"name": "r²SCAN+rVV10 without spin–orbit coupling or phonons, as the bare bands' conductivity masses, averaged over each edge's carriers at 300 K", "program": "The DFT code and BoltzTraP2 26.3.1"}, "notes": ["A carrier's mass is the harmonic mean over directions.", "The distance to the next band is the least at one k-point, among the states within 0.1 eV of the edge.", "A density-of-states mass gives the effective density of states at 300 K, and can lie under the conductivity mass where a band isn't parabolic.", "Spin–orbit coupling on its heavy atoms can change the masses markedly.", "Coordinates of k are in the reciprocal axes of the conventional cell.", "The remaining notes are on the crystal's structure and ground state.", "In a crystal of molecules, the gap in r²SCAN+rVV10 was typically 35 to 45% narrower than by G₀W₀ in our tests."], "values": {"electron_mass_mₑ": 5.4, "electron_masses_by_direction_mₑ": {"at 4° from [01−1]": 2.5, "at 6° from [111]": 12, "at 24° from the normal to the bc plane": 16}, "electron_density_of_states_mass_mₑ": 5.1, "effective_density_of_conduction_states_at_300_K_per_cm3": 2.9e+20, "conduction_bottom_at": "zone-boundary point k = (0.5, 0.5, 0.5)", "distance_to_the_next_conduction_band_eV": 0.0, "hole_mass_mₑ": 16, "hole_masses_by_direction_mₑ": {"at 18° from [1−10]": 7.6, "at 25° from [101]": 26, "at 10° from [11−1]": 48}, "hole_density_of_states_mass_mₑ": 12, "effective_density_of_valence_states_at_300_K_per_cm3": 1.1e+21, "valence_top_at": "near k = (0.42, 0.51, 0.18)", "distance_to_the_next_valence_band_eV": 0.0}, "structure": {"cell": {"a": 7.116, "b": 10.351, "c": 11.621, "alpha": 69.75, "beta": 83.63, "gamma": 74.35}, "sites": [["C", "2i", 0.03, 0.0943, 0.1354], ["C", "2i", 0.096, 0.9361, 0.1647], ["C", "2i", 0.1348, 0.6038, 0.8637], ["C", "2i", 0.146, 0.7283, 0.7671], ["C", "2i", 0.1965, 0.4752, 0.8423], ["C", "2i", 0.2131, 0.5693, 0.2433], ["C", "2i", 0.2366, 0.3094, 0.3548], ["C", "2i", 0.2489, 0.056, 0.4706], ["C", "2i", 0.2688, 0.4736, 0.7264], ["C", "2i", 0.2773, 0.4162, 0.2511], ["C", "2i", 0.2838, 0.6006, 0.6373], ["C", "2i", 0.2973, 0.1676, 0.3602], ["C", "2i", 0.3782, 0.3778, 0.1528], ["C", "2i", 0.3997, 0.1319, 0.2617], ["C", "2i", 0.4406, 0.2367, 0.1563], ["C", "2i", 0.4534, 0.8035, 0.95], ["H", "2i", 0.0161, 0.9042, 0.1082], ["H", "2i", 0.0744, 0.8775, 0.2611], ["H", "2i", 0.0762, 0.6101, 0.9518], ["H", "2i", 0.1036, 0.9434, 0.6942], ["H", "2i", 0.1392, 0.5813, 0.3278], ["H", "2i", 0.1128, 0.6324, 0.1678], ["H", "2i", 0.1567, 0.3347, 0.4323], ["H", "2i", 0.1853, 0.3777, 0.9149], ["H", "2i", 0.2503, 0.9091, 0.1394], ["H", "2i", 0.2718, 0.8545, 0.5434], ["H", "2i", 0.3374, 0.6168, 0.2266], ["H", "2i", 0.3449, 0.6049, 0.5465], ["H", "2i", 0.3592, 0.9111, 0.9191], ["H", "2i", 0.4089, 0.461, 0.0713], ["H", "2i", 0.3633, 0.7309, 0.001], ["H", "2i", 0.4459, 0.0214, 0.267], ["H", "2i", 0.4433, 0.1976, -0.0137], ["O", "2i", 0.0697, 0.1779, 0.0373], ["O", "2i", 0.1554, 0.0825, 0.5588], ["O", "2i", 0.3139, 0.9261, 0.4654], ["N", "2i", 0.0792, 0.8642, 0.7729], ["N", "2i", 0.2238, 0.7243, 0.6576], ["I", "2i", 0.3493, 0.2867, 0.6817]], "relaxed_in": "r²SCAN+rVV10", "starting_structure": "a measured one from the Crystallography Open Database"}, "ground_state": {"method": "r²SCAN+rVV10", "program": "dft", "energy_above_hull_meV_per_atom": 180, "magnetic_order": "none"}, "notes_on_the_results": {"notes": ["The valence band comes within 0.02 eV of its top at the zone-boundary point k = (0.5, 0.5, 0.5) too.", "The remaining notes are on the crystal's structure and ground state.", "Its volume ends 6% smaller than in the measured structure from which it began. The calculation leaves out thermal and zero-point expansion."], "on_the_method": {"known_error": "We have no test on crystals of molecules or on bands as narrow as its electrons' and holes', whose masses depend strongly on the functional, and whose real carriers often hop as small polarons."}}, "run_times": {"this_property": ["r²SCAN+rVV10 single point with band energies, 6 runs (78 atoms, 18 k-points): from 17 s (bands at 1 k-point) to 2.8 min (bands at 320 k-points) on 16 vCPUs, summing to 7.0 min.", "BoltzTraP2, band interpolation and Boltzmann transport (78 atoms, 9 bands, 341 irreducible k-points): 3 s on 4 vCPUs (Intel Xeon).", "Together these used 1.9 vCPU-hours."]}}